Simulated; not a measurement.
{"formula": "ScSeS", "space_group": "P-1", "property": "Seebeck coefficient against doping and temperature", "of": {"carriers": "holes"}, "method": {"name": "Boltzmann equation at a constant relaxation time, on r²SCAN's bands with spin–orbit coupling", "program": "The DFT code and BoltzTraP2 26.3.1", "known_error": "In our only tests with gaps over 1 eV in r²SCAN, on three oxides and TiCoSb, whose gaps reach 2.2 eV, it fell short of all 14 measured coefficients, typically by a third."}, "notes": ["BoltzTraP2 interpolated the bands from 690 k-points that symmetry leaves distinct, and misses further points near the edges by about 1 meV.", "Each mass is that of one parabolic band with as many holes and the same conductivity or Seebeck coefficient.", "While one sign of carrier conducts, the coefficient depends on how the relaxation time changes with energy, and not on its length. The second set of values has scattering in proportion to the density of states, which in doped crystals missed measurements by more, nearly always falling short, and sometimes had the wrong sign.", "The highest power factor is sought among the dopings of 10¹⁷ to 10²¹ per cm³ that give the coefficient the carriers' own sign, and leave the Fermi level within 0.5 eV of the gap.", "Doping only moves the Fermi level in the static crystal's bands, which is crude at 10²¹ per cm³. Phonon drag and polarons are left out, and whether the crystal can be so doped or so heated isn't calculated.", "The remaining notes are on the crystal's structure and ground state.", "The gap in r²SCAN is typically 20 to 30% too narrow, by our tests."], "caution": "Some of these results are doubtful; see the notes after them.", "values": {"net_doping_per_cm3": [1e+18, 1e+19, 1e+20, 1e+21], "seebeck_coefficient_microvolt_per_K": {"300 K": [532, 336, 157, 44], "600 K": [626, 428, 236, 84], "900 K": [670, 482, 287, 115]}, "seebeck_coefficient_with_scattering_by_density_of_states_microvolt_per_K": {"300 K": [464, 271, 112, 14], "600 K": [568, 371, 185, 38], "900 K": [617, 424, 230, 62]}, "seebeck_coefficient_by_axis_microvolt_per_K": {"best conducting": {"300 K": [531, 335, 156, 47], "600 K": [627, 429, 237, 88], "900 K": [669, 484, 289, 117]}, "second": {"300 K": [536, 340, 158, 35], "600 K": [622, 424, 231, 68], "900 K": [668, 472, 276, 100]}, "third": {"300 K": [532, 336, 160, 46], "600 K": [634, 436, 246, 101], "900 K": [696, 506, 313, 160]}}, "conductivity_over_relaxation_time_1e18_per_ohm_m_s": {"300 K": [0.062, 0.62, 5.8, 45], "600 K": [0.054, 0.54, 5.2, 43], "900 K": [0.049, 0.48, 4.7, 40]}, "conductivity_over_relaxation_time_by_axis_1e18_per_ohm_m_s": {"best conducting": {"300 K": [0.13, 1.3, 12, 97], "600 K": [0.12, 1.2, 11, 94], "900 K": [0.11, 1.0, 10, 88]}, "second": {"300 K": [0.047, 0.47, 4.5, 33], "600 K": [0.041, 0.41, 4.0, 30], "900 K": [0.036, 0.36, 3.5, 27]}, "third": {"300 K": [0.0057, 0.056, 0.51, 4.5], "600 K": [0.005, 0.05, 0.49, 4.4], "900 K": [0.0049, 0.048, 0.48, 4.6]}}, "undoped_seebeck_coefficient_microvolt_per_K": {"900 K": 38}, "undoped_seebeck_coefficient_with_scattering_by_density_of_states_microvolt_per_K": {"900 K": 348}, "undoped_seebeck_coefficient_by_axis_microvolt_per_K": {"best conducting": {"900 K": -88}, "second": {"900 K": 723}, "third": {"900 K": 128}}, "undoped_conductivity_over_relaxation_time_1e18_per_ohm_m_s": {"900 K": 0.0069}, "undoped_conductivity_over_relaxation_time_by_axis_1e18_per_ohm_m_s": {"best conducting": {"900 K": 0.017}, "second": {"900 K": 0.003}, "third": {"900 K": 0.00063}}, "undoped_carriers_of_each_sign_per_cm3": {"900 K": 7.6e+16}, "fermi_level_below_the_valence_band_top_eV": {"300 K": [-0.09, -0.03, 0.04, 0.23], "600 K": [-0.25, -0.13, 0.0, 0.22], "900 K": [-0.43, -0.25, -0.06, 0.19]}, "conductivity_mass_in_electron_masses": {"300 K": [0.45, 0.46, 0.49, 0.63], "600 K": [0.52, 0.52, 0.54, 0.66], "900 K": [0.59, 0.59, 0.6, 0.71]}, "seebeck_mass_in_electron_masses": {"300 K": [1.4, 1.4, 1.4, 1.5], "600 K": [1.4, 1.4, 1.4, 1.5], "900 K": [1.4, 1.4, 1.4, 1.4]}, "highest_power_factor_over_relaxation_time_1e10_W_per_m_K2_s": {"300 K": 14, "600 K": 35, "900 K": 56}, "doping_at_that_power_factor_per_cm3": {"300 K": 1e+20, "600 K": 3e+20, "900 K": 5e+20}, "seebeck_coefficient_at_that_power_factor_microvolt_per_K": {"300 K": 144, "600 K": 145, "900 K": 156}, "gap_of_these_bands_eV": 1.32}, "structure": {"cell": {"a": 3.892, "b": 5.166, "c": 6.981, "alpha": 70.28, "beta": 77.33, "gamma": 87.69}, "sites": [["Sc", "2i", 0.2078, 0.1741, 0.1787], ["Se", "2i", 0.3939, 0.7741, 0.5253], ["S", "2i", 0.2039, 0.7188, 0.0767]], "relaxed_in": "r²SCAN", "starting_structure": "a calculated one from the Alexandria database"}, "ground_state": {"method": "r²SCAN", "program": "dft", "energy_above_hull_meV_per_atom": 67, "magnetic_order": "none"}, "notes_on_the_results": {"notes": ["The bands have a gap of 1.32 eV, against a gap of 1.33 eV without spin–orbit coupling.", "Within 0.3 eV of their top, the valence bands have maxima at a point near k = (0.19, 0.47, 0.4) (2 valleys). Here k is in the reciprocal axes of the conventional cell. Valleys with a barrier of under 15 meV between them count as one.", "The undoped values hang on the gap, and the coefficient above all on the assumption that electrons and holes have the same relaxation time. At 900 K they hold only for a perfect crystal, since a real one's defects can outnumber so few carriers. At 300 and 600 K the gap is too wide for the sums to give them.", "The values without an axis are for grains of all orientations side by side. In so low a symmetry the axes are the conductivity's principal ones, which are found anew at each doping and temperature. It can conduct under 5% as well along the third as it does at best, so the coefficient there is of little use, and a few carriers of the other sign can set it."]}, "run_times": {"this_property": ["r²SCAN+SOC single point with band energies, 3 runs (6 atoms, 72 k-points): from 13 s (bands at 162 k-points) to 21 s (bands at 303 k-points) on 16 vCPUs (AMD EPYC), summing to 47 s.", "BoltzTraP2, band interpolation and Boltzmann transport (6 atoms, 8 bands, 690 irreducible k-points): 16 s on 4 vCPUs (AMD EPYC).", "BoltzTraP2, band interpolation and search for valleys (6 atoms, 8 bands, 690 irreducible k-points): 12 s on 4 vCPUs (AMD EPYC).", "Together these used 14 vCPU-minutes."]}}